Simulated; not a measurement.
{"material": "amorphous Nd₀.₆Ta₀.₄O₁.₁₆N₀.₅ on GaN", "family": "amorphous insulators on GaN and silicon carbide", "design": {"channel": "GaN", "host": "Nd", "guest": "Ta", "share": 0.4, "nitrogen": 0.3}, "what": "one cell of amorphous Nd₀.₆Ta₀.₄O₁.₁₆N₀.₅", "formula": "Nd21Ta14N17O41", "method": "Quenched from the melt with the learned potential PET-MAD, which also gave the vibrations, and relaxed with its cell in r²SCAN (our DFT code). The gap with vibrations is from one snapshot, so its difference from the gap at rest is noisy. A gap is at Γ. It passes over one filled level for every 20 anions, and up to as many empty ones that are spread over fewer than ten atoms. The optical permittivity is from r²SCAN in VASP.", "check_against_measurements": {"summary": "Barriers for holes were compared with 18 photoemission values from three groups, mostly of simple oxides on GaN. A change of insulator within one group's values was 0.63 eV off, against 1.03 eV for predicting no change, but among the metal oxides alone it was hardly better than predicting no change. Barriers for electrons failed the same check (1.6 eV off, no better than no change), and oxynitrides, the interface's own dipole and the other properties are unchecked.", "properties": {"barrier for holes": {"bar": "missed, with an error in a change of 0.63 eV, where 0.5 was allowed and predicting no change gives 1.03", "least_change_taken_as_resolved": "0.65 eV"}}, "failed": {"barrier for electrons": "an error in a change of 1.63 eV, against a bar of 0.50 and 1.60 for predicting no change"}}, "known_limit": "Against 12 measured cases on GaN and SiC, ten of this method's conduction edges were within about 0.8 eV, as often high as low. MgO's was about 3 eV too low, and that of an oxide of Al and Ti 1.5 eV too high. So a change in the barrier for electrons between insulators was no better than predicting none. Where our DFT code holds a lanthanide's 4f shell in the core, it uses pslibrary's PAW files with an added f projector. That projector was set by agreement with VASP, so a repeat in VASP isn't wholly independent.", "caveats": ["The learned potential treated Nd as La. DFT has Nd with its 4f shell in the core, so the edges leave out any 4f levels.", "By our own rule, a cell is partly crystallised if its cations' strongest Bragg peak is over half a perfect crystal's. Glassy ones have 0.15 to 0.4 of it, and some lie between.", "The hybrid's gaps of these glasses can miss those of real films by about 2 eV either way. Silica's is 9.9 eV against a measured 8.9 (Afanas'ev and Stesmans, 2000), and MgO's barriers on GaN are 2.3 eV for holes and 0.1 for electrons, against a measured 1.2 and 2.8 (Supardan and colleagues, 2019)."], "quench_ps": 14.1, "partly_crystallised": false, "density_g_cm3": 7.53, "optical_permittivity_zz": 4.76, "gap_ev": {"r2scan": 3.028, "hse06": 3.813, "dielectric_dependent_pbe0": 4.254, "dielectric_dependent_pbe0_with_vibrations": 4.299}, "cations": {"Nd": {"anions_around": 6.762, "median_bond_angstrom": 2.455}, "Ta": {"anions_around": 5.357, "median_bond_angstrom": 1.985}}, "largest_force_left_ev_angstrom": 0.085, "structure_from_learned_potential": {"lattice_angstrom": [[11.404, 0.0, 0.0], [0.0, 11.404, 0.0], [0.0, 0.0, 11.404]], "sites_fractional": [["O", 0.8845, 0.2825, 0.9934], ["Nd", 0.5754, 0.7559, 0.578], ["N", 0.2282, 0.8909, 0.4997], ["Nd", 0.4148, 0.5091, 0.3602], ["O", 0.3128, 0.5219, 0.8316], ["O", 0.5226, 0.98, 0.32], ["N", 0.6793, 0.907, 0.7534], ["Nd", 0.4295, 0.041, 0.1142], ["Nd", 0.716, 0.6774, 0.8467], ["Nd", 0.636, 0.2408, 0.9702], ["O", 0.8082, 0.1205, 0.7588], ["O", 0.1167, 0.4407, 0.6764], ["Ta", 0.2159, 0.3091, 0.58], ["Nd", 0.0801, 0.1268, 0.0835], ["O", 0.47, 0.9912, 0.9003], ["O", 0.5222, 0.5643, 0.5395], ["O", 0.2604, 0.1263, 0.2021], ["Ta", 0.5889, 0.8293, 0.2779], ["N", 0.5994, 0.424, 0.2487], ["Nd", 0.3013, 0.1473, 0.8383], ["Ta", 0.5451, 0.9994, 0.7545], ["O", 0.1896, 0.5717, 0.0494], ["O", 0.1483, 0.1981, 0.6893], ["N", 0.1918, 0.1962, 0.4499], ["O", 0.6141, 0.6514, 0.2792], ["Ta", 0.2362, 0.2608, 0.2941], ["N", 0.3231, 0.4525, 0.5691], ["N", 0.4281, 0.2478, 0.3534], ["Ta", 0.5299, 0.2687, 0.6531], ["O", 0.9237, 0.2625, 0.5959], ["Nd", 0.8922, 0.7635, 0.4741], ["Nd", 0.6931, 0.5047, 0.4315], ["Nd", 0.7784, 0.0937, 0.5547], ["O", 0.0401, 0.6447, 0.5926], ["O", 0.9105, 0.93, 0.5855], ["N", 0.0837, 0.2907, 0.2292], ["O", 0.1278, 0.4198, 0.4531], ["Ta", 0.6107, 0.5574, 0.1226], ["O", 0.7294, 0.8721, 0.2039], ["Nd", 0.0741, 0.0376, 0.5495], ["O", 0.2851, 0.4167, 0.2346], ["N", 0.6007, 0.1632, 0.1538], ["Nd", 0.0835, 0.5335, 0.2434], ["O", 0.6881, 0.8289, 0.4295], ["O", 0.9527, 0.9784, 0.1407], ["Ta", 0.4147, 0.5404, 0.6999], ["O", 0.238, 0.7774, 0.8257], ["O", 0.4895, 0.8336, 0.1403], ["N", 0.37, 0.2269, 0.6235], ["Nd", 0.3257, 0.4112, 0.0224], ["N", 0.6872, 0.4501, 0.0001], ["O", 0.7679, 0.6387, 0.5988], ["O", 0.5632, 0.1745, 0.7903], ["O", 0.5241, 0.6557, 0.7601], ["Nd", 0.9127, 0.4783, 0.6322], ["N", 0.302, 0.6727, 0.6246], ["Ta", 0.8551, 0.4459, 0.9949], ["N", 0.2255, 0.9913, 0.9815], ["N", 0.9906, 0.0256, 0.8816], ["O", 0.5705, 0.0952, 0.5907], ["N", 0.4312, 0.9096, 0.6589], ["Nd", 0.3301, 0.7406, 0.0428], ["O", 0.1628, 0.2582, 0.933], ["N", 0.2236, 0.6266, 0.387], ["Ta", 0.8211, 0.9824, 0.8607], ["N", 0.4531, 0.5721, 0.083], ["Nd", 0.1153, 0.5993, 0.8626], ["Ta", 0.5834, 0.2602, 0.2871], ["O", 0.2553, 0.8267, 0.2212], ["Nd", 0.7915, 0.06, 0.2145], ["O", 0.9768, 0.7096, 0.2939], ["Nd", 0.3998, 0.071, 0.4688], ["Nd", 0.9025, 0.7768, 0.1136], ["O", 0.9238, 0.0831, 0.3983], ["O", 0.8849, 0.4796, 0.4223], ["Nd", 0.9525, 0.2839, 0.3886], ["O", 0.8453, 0.8194, 0.901], ["O", 0.7263, 0.2126, 0.3648], ["O", 0.6452, 0.3335, 0.5561], ["O", 0.4422, 0.7624, 0.3899], ["O", 0.9251, 0.5395, 0.1108], ["Ta", 0.2818, 0.838, 0.6645], ["O", 0.5066, 0.403, 0.7508], ["O", 0.7463, 0.0487, 0.9866], ["O", 0.1757, 0.9625, 0.7259], ["Ta", 0.1835, 0.565, 0.5464], ["Ta", 0.2787, 0.7842, 0.3746], ["Nd", 0.9822, 0.2336, 0.8036], ["O", 0.7023, 0.6808, 0.0481], ["O", 0.4212, 0.2316, 0.9878], ["O", 0.0726, 0.7759, 0.9773], ["N", 0.9028, 0.5114, 0.848], ["Ta", 0.1209, 0.9107, 0.8883]]}, "structure_after_r2scan": {"lattice_angstrom": [[11.317, -0.143, 0.346], [-0.143, 11.568, 0.085], [0.346, 0.085, 10.889]], "sites_fractional": [["O", 0.8283, 0.2672, 0.9928], ["Nd", 0.5475, 0.7702, 0.5776], ["N", 0.2182, 0.8957, 0.5107], ["Nd", 0.4405, 0.5246, 0.3576], ["O", 0.3383, 0.5192, 0.8305], ["O", 0.4774, 0.9771, 0.3085], ["N", 0.6731, 0.9157, 0.709], ["Nd", 0.417, 0.0517, 0.1164], ["Nd", 0.7405, 0.6492, 0.8209], ["Nd", 0.5943, 0.2589, 0.924], ["O", 0.8876, 0.0645, 0.7027], ["O", 0.1428, 0.4363, 0.6966], ["Ta", 0.241, 0.3009, 0.6054], ["Nd", 0.0822, 0.1041, 0.1391], ["O", 0.4739, 0.0529, 0.8892], ["O", 0.5552, 0.5759, 0.5243], ["O", 0.2664, 0.149, 0.2309], ["Ta", 0.5655, 0.8404, 0.2574], ["N", 0.6143, 0.4444, 0.2508], ["Nd", 0.2799, 0.1432, 0.8579], ["Ta", 0.5543, 0.0271, 0.7329], ["O", 0.1787, 0.5654, 0.0647], ["O", 0.1454, 0.1979, 0.7142], ["N", 0.2133, 0.1894, 0.4775], ["O", 0.6269, 0.6753, 0.2616], ["Ta", 0.2121, 0.2837, 0.3225], ["N", 0.3537, 0.4582, 0.572], ["N", 0.4848, 0.2575, 0.4128], ["Ta", 0.5564, 0.2664, 0.5843], ["O", 0.9293, 0.2813, 0.6274], ["Nd", 0.9686, 0.7255, 0.5], ["Nd", 0.7405, 0.5543, 0.4039], ["Nd", 0.7732, 0.0023, 0.4884], ["O", 0.0787, 0.6391, 0.6549], ["O", 0.9199, 0.8948, 0.5493], ["N", 0.0643, 0.2974, 0.2591], ["O", 0.1702, 0.4088, 0.4634], ["Ta", 0.6114, 0.5697, 0.1128], ["O", 0.6933, 0.9041, 0.1617], ["Nd", 0.0636, 0.0464, 0.5682], ["O", 0.3026, 0.4121, 0.2492], ["N", 0.5752, 0.1911, 0.1384], ["Nd", 0.0583, 0.5194, 0.2579], ["O", 0.6547, 0.856, 0.4126], ["O", 0.9228, 0.9781, 0.1925], ["Ta", 0.4562, 0.5233, 0.6982], ["O", 0.2309, 0.7708, 0.8456], ["O", 0.4655, 0.8494, 0.1174], ["N", 0.3851, 0.2264, 0.6551], ["Nd", 0.3322, 0.4362, 0.036], ["N", 0.6669, 0.46, 0.9769], ["O", 0.8065, 0.6265, 0.6037], ["O", 0.6305, 0.1861, 0.7279], ["O", 0.55, 0.6534, 0.7543], ["Nd", 0.9376, 0.4673, 0.6473], ["N", 0.3241, 0.6919, 0.6069], ["Ta", 0.8297, 0.4312, 0.0073], ["N", 0.2116, 0.9786, 0.0067], ["N", 0.9573, 0.0096, 0.9342], ["O", 0.5759, 0.0917, 0.5508], ["N", 0.4172, 0.9312, 0.6669], ["Nd", 0.3022, 0.7507, 0.0547], ["O", 0.1196, 0.2233, 0.9685], ["N", 0.1762, 0.6364, 0.4074], ["Ta", 0.8167, 0.9611, 0.8191], ["N", 0.4496, 0.5909, 0.1023], ["Nd", 0.1125, 0.5937, 0.8711], ["Ta", 0.6065, 0.275, 0.2828], ["O", 0.2285, 0.827, 0.2382], ["Nd", 0.7747, 0.0846, 0.1162], ["O", 0.9079, 0.6852, 0.3076], ["Nd", 0.3844, 0.0702, 0.4722], ["Nd", 0.872, 0.7912, 0.1381], ["O", 0.9453, 0.0974, 0.4239], ["O", 0.9279, 0.481, 0.4332], ["Nd", 0.8963, 0.2797, 0.4175], ["O", 0.8618, 0.8065, 0.8401], ["O", 0.7471, 0.188, 0.3085], ["O", 0.6898, 0.3476, 0.4971], ["O", 0.4316, 0.7447, 0.371], ["O", 0.8802, 0.4872, 0.1555], ["Ta", 0.2738, 0.8406, 0.6769], ["O", 0.551, 0.3951, 0.719], ["O", 0.7114, 0.0508, 0.9174], ["O", 0.1457, 0.9481, 0.7467], ["Ta", 0.2117, 0.5578, 0.5669], ["Ta", 0.2673, 0.7795, 0.3914], ["Nd", 0.9698, 0.211, 0.8319], ["O", 0.7217, 0.6835, 0.0327], ["O", 0.3962, 0.2623, 0.9672], ["O", 0.0472, 0.7655, 0.0066], ["N", 0.9129, 0.5019, 0.8679], ["Ta", 0.0928, 0.9067, 0.9178]]}, "run_times": ["r²SCAN and HSE06 on the channel's crystal in our DFT code (4 atoms): 11 s on 16 vCPUs (Intel Xeon).", "melt, quench and vibrations of the glass with PET-MAD, 6 runs (93 atoms): 1,713 to 1,900 s each on 4 vCPUs (AMD EPYC).", "r²SCAN relaxation of the glass in our DFT code, 6 runs (93 atoms): 199 to 787 s each on 16 vCPUs (AMD EPYC, Intel Xeon).", "levels of the glass in our DFT code, once with HSE06 and twice with dielectric-dependent PBE0, 6 runs (93 atoms): 204 to 430 s each on 16 vCPUs (AMD EPYC, Intel Xeon).", "melt and quench of the insulator on the channel with PET-MAD, 10 runs (282 atoms): 1,299 to 1,952 s each on 16 vCPUs (AMD EPYC).", "r²SCAN relaxation of the stack in our DFT code, 10 runs (372 atoms): 650 to 1,608 s each on 16 vCPUs (AMD EPYC, Intel Xeon)."]}